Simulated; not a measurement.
{"formula": "CaMg(AsO4)F", "space_group": "C2/c", "property": "point defect", "of": {"defect": "Al on Mg's site"}, "method": {"name": "r²SCAN supercell at one k-point, searched from several starting structures in PBEsol, corrected for its size, and set against HSE06's band edges", "program": "VASP 6.6.1, with our DFT code for the band edges and the permittivity, and pydefect 0.10.1 for the correction", "known_error": "Twenty donors' levels were 0.15 eV from measured ones on average, but the seven deeper than 0.1 eV were 0.4 off and the worst 1.4; formation energies were 0.5 eV off for Schottky and Frenkel pairs, nearly all in halides, and a like calculation of neutral oxygen vacancies was 0.8 eV off."}, "notes": ["Charges from +1 to −1 were calculated, in a supercell of 80 atoms whose images lie 10.0 Å apart. There, at one mean-value k-point, away from Γ, VASP relaxed nine defect structures with PBEsol, and then, with r²SCAN, the best at each charge that the defect held. A relaxation stops, often at its first step in the second functional, once it is predicted to gain under 4 meV more in the first or 8 meV in the second, and that gain is counted. One that runs out of steps may have up to 50 meV left. The size correction (after Kumagai and Oba) uses a static permittivity of 7.9 to 15.1 by axis.", "The remaining notes are on the crystal's structure and ground state.", "The gap in r²SCAN is typically 20 to 30% too narrow, by our tests."], "caution": "Some of these results are doubtful; see the notes after them.", "values": {"host_band_gap_eV": 6.32, "stable_charges": null, "transition_levels": [{"charges": "+1/0", "above_valence_band_eV": null, "below_conduction_band_eV": null}, {"charges": "0/-1", "above_valence_band_eV": null, "below_conduction_band_eV": null}], "formation_energy_with_fermi_level_at_valence_band_top_eV": {"+1": -3.32, "0": null, "-1": 6.88}, "formation_energy_with_fermi_level_in_mid_gap_eV": -0.16, "growth_for_these_energies": {"favours_the_defect": "most", "chemical_potentials_from_elements_at_0_K_eV": {"Al": -5.79, "Mg": -5.11}, "in_equilibrium_with": ["solid CaF₂ from the Materials Project", "solid Ca₅(AsO₄)₃F from the Materials Project", "solid Al₄As₂O₉ (structure by analogy)", "solid CaAs₂O₆ from the Materials Project"]}, "unpaired_electrons": {"+1": 0, "0": 1, "-1": 0}}, "structure": {"cell": {"a": 6.698, "b": 8.944, "c": 7.066, "beta": 113.42}, "sites": [["Ca", "4e", 0, 0.3322, 0.25], ["Mg", "4a", 0, 0, 0], ["As", "4e", 0, 0.6787, 0.25], ["O", "8f", 0.1133, 0.2151, 0.6203], ["O", "8f", 0.179, 0.438, 0.9231], ["F", "4e", 0, 0.0818, 0.25]], "relaxed_in": "r²SCAN", "starting_structure": "a measured one from the Crystallography Open Database"}, "ground_state": {"method": "r²SCAN", "program": "our DFT code", "energy_above_hull_meV_per_atom": 0, "magnetic_order": "none"}, "notes_on_the_results": {"notes": ["Aligned by the mean electrostatic potential, HSE06's valence-band top lies 0.83 eV below r²SCAN's, and its conduction-band bottom 0.39 eV above r²SCAN's, whose gap is 5.10 eV with the supercell's settings. Unless it is said below, a deep level stays put while those edges move, so its depth changes by that edge's shift.", "The charges' crossing (+1/−1) lies 5.10 eV above the valence-band top.", "At a charge of +1, it has 2 F at 1.79 Å and 4 O at 1.92 to 1.96 Å, where Mg had 2 F at 1.91 Å and 4 O at 2.07 to 2.12 Å. At a charge of −1, it has 4 O at 1.75 to 1.97 Å and 2 F at 1.81 to 1.83 Å, where Mg had 2 F at 1.91 Å and 4 O at 2.07 to 2.12 Å. At a charge of 0 the defect has the localised electron. 30% of its orbital is on one As, with 56% in all on three O nearby. The As's 4 bonds to O, of 1.69 to 1.73 Å, lengthen by between 0.05 and 0.19 Å. The As moves 0.23 Å relative to those neighbours.", "The following capture's numbers are only for information, and aren't settled, since the energy of one of its two charges isn't. At a charge of 0 the defect can capture a hole from the valence-band top, which frees 4.57 eV. The atoms then move, by 4.1 amu^½ Å in mass-weighted distance, and give 2.49 eV to phonons, so the emission peaks at 2.07 eV. Of that relaxation, 0.46 eV is the correction for the cell's size, mostly for the ions' polarisation beyond it. The motion and its forces are only those within the cell. By the forces that set off that motion, the phonons' mean energy is 57 meV, and so the Huang–Rhys factor is 44. That makes the band 0.89 eV wide at half its height in the cold, and 0.99 eV at 300 K. The two states' parabolas cross 0.43 eV up, which is the classical barrier to capture without light. Any error in HSE06's gap passes into these energies.", "At a charge of 0 the electron is loosely trapped. In our tests such ones came out up to 1.1 eV deeper than in HSE06, so that charge's energy and levels aren't settled.", "These numbers aren't settled, and are only for information. The charges that came out stable are +1, 0 and −1. With the Fermi level at the valence-band top, the formation energy came out at 1.25 eV at a charge of 0. A localised carrier's energy is from an orbital of the distorted cell without it, and moves with its band edge from r²SCAN to HSE06. Counted from the valence-band top, the runs put the level (+1/0) at 4.57 eV and the level (0/−1) at 5.63 eV.", "F₂ and O₂ are taken as no richer than at 1000 K and 1 bar, and all else is at 0 K. With the Fermi level less than 3.32 eV above the valence-band top its energy is below zero, so it would form until it had pushed the Fermi level back.", "Only the nearest neighbours are listed, so longer bonds may be left out. HSE06 often makes so wide a gap too narrow, by a few tenths of an eV or, in the widest, by over 2 eV, so levels may lie further from one edge or both than is given, and one just inside the true gap may be missed. The edges' error also passes into the formation energies of charged states, and of those with a shallow or localised carrier."]}, "run_times": {"this_property": ["Our DFT code, r²SCAN single point (16 atoms, 48 k-points): 9 s on 4 vCPUs (AMD EPYC).", "Our DFT code, HSE06 single point (16 atoms, 30 k-points): 32 s on 16 vCPUs (AMD EPYC).", "Our DFT code, r²SCAN single point with band energies (16 atoms, 120 k-points, bands at 4 k-points): 16 s on 4 vCPUs (AMD EPYC).", "Our DFT code, r²SCAN DFPT Γ-point phonons, permittivity and Born charges with their ground state (16 atoms, 48 k-points, further k-points of its own for the field's response): 23 s on 16 vCPUs (AMD EPYC).", "pydefect, finite-size charge corrections, 14 runs: 2 to 3 s each on 4 vCPUs, summing to 33 s.", "Its runs, timed or not, include those on the perfect crystal, and any on an element, but not those behind its hull of competing phases."]}}